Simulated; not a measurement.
{"formula": "ScCoAl5", "space_group": "P4/mmm", "property": "lattice thermal conductivity", "of": {"temperature_K": 600}, "method": {"name": "the phonons' Boltzmann equation with three-phonon, four-phonon and isotope scattering but none by electrons, and wave-like tunnelling between branches, on forces from r²SCAN", "program": "The DFT code, phono3py 4.13 and FourPhonon 1.3, with our own scripts for the force constants", "known_error": "In our test on six metals, against the lattice's part in published calculations that have the electrons' scattering, three came within 15% and three were about 2 to 4 times too high, and four carbides and nitrides that we checked for their high values were 4 to 9 times too high."}, "notes": ["The crystal is taken as perfectly ordered, and any mixing of its elements on one kind of site, as in a solid solution, would usually lower the conductivity, and greatly if their masses differ widely.", "The conductivity is a mean over directions, for the perfect lattice as it is at 0 K, whether or not that survives to this temperature.", "The force constants were fitted to the forces in 98 randomly displaced supercells, without the long-range forces of Born charges, which need a gap.", "In r²SCAN the crystal has no gap, or one of under 0.1 eV. Heat that electrons carry, which is most of a good metal's, is left out, and so is their scattering of phonons. In our test, InAs, InSb and black phosphorus, whose calculated gaps are under 0.1 eV, came within 13% of their measured conductivities. Cu, TiC and θ-TaN came within 15% of the lattice's part in published calculations that have that scattering, but W was 4 times as high. Al was about 2 to 3.5 times as high as published even without it.", "The strongest bonds set the cubic forces' share, which says little of a loosely held atom.", "The carriers' medians are weighted by the heat that each mode carries, and that of the free path needn't be the product of the other two. These medians follow whichever modes still carry the heat, so more scattering can raise them.", "Branches are counted from the lowest at each wavevector.", "The phonons' mesh has 1,521 wavevectors, and a listed mode's share of the heat is that of all its equivalent wavevectors together. The modes nearest Γ also stand for the longer waves that the mesh misses, so their shares, and those of the lowest frequencies, depend on the mesh.", "Tunnelling between branches is in the conductivity, and is left out of the shares of the heat and of the medians. Tunnelling isn't calculated again for any figure in grains, with one isotope or without four-phonon scattering.", "The grains' walls are taken to scatter every phonon.", "The heat capacity and the diffusivity too are the vibrations' alone.", "The supercells' electrons are smeared by 0.2 eV, which weakens any anomaly that comes from the Fermi surface.", "Wavevectors q are in the reciprocal axes of the conventional cell."], "values": {"conductivity_W_per_m_K": 6.1, "conductivity_by_axis_W_per_m_K": {"a": 6.4, "b": 6.4, "c": 5.3}, "isotopically_pure_conductivity_W_per_m_K": 6.1, "conductivity_in_100_nm_grains_W_per_m_K": 4.7, "lattice_thermal_diffusivity_mm2_per_s": 2.4, "isochoric_heat_capacity_MJ_per_m3_K": 2.51, "heat_carriers": {"median_free_path_nm": 13, "median_speed_km_per_s": 4.2, "median_lifetime_ps": 3.1, "percent_of_heat_capacity_that_carries_half_the_heat": 1.7}, "frequency_below_which_heat_is_carried_cm-1": {"50%": 113, "90%": 250}, "percent_of_heat_by_frequency_cm-1": {"0 to 50": 19, "50 to 100": 22, "100 to 150": 25, "150 to 200": 13, "200 to 250": 10, "250 to 300": 6, "over 300": 4}, "percent_of_heat_by_branch": {"1": 20, "2": 22, "3": 28, "4": 4, "5": 5, "6": 2, "7 to 21": 18}, "modes_that_carry_the_most_heat": [{"branch": 3, "at": "q = (1/13, 0, 0)", "equivalent_wavevectors": 4, "frequency_cm-1": 50, "speed_km_per_s": 7.9, "lifetime_ps": 20, "percent_of_heat": 4.1}, {"branch": 2, "at": "q = (1/13, 0, 1/9)", "equivalent_wavevectors": 8, "frequency_cm-1": 41, "speed_km_per_s": 4.8, "lifetime_ps": 25, "percent_of_heat": 3.0}, {"branch": 3, "at": "q = (0, 0, 1/9)", "equivalent_wavevectors": 2, "frequency_cm-1": 43, "speed_km_per_s": 7.7, "lifetime_ps": 35, "percent_of_heat": 2.9}, {"branch": 3, "at": "q = (1/13, 0, 1/9)", "equivalent_wavevectors": 8, "frequency_cm-1": 65, "speed_km_per_s": 7.6, "lifetime_ps": 7.8, "percent_of_heat": 2.4}, {"branch": 3, "at": "q = (1/13, 1/13, 0)", "equivalent_wavevectors": 4, "frequency_cm-1": 67, "speed_km_per_s": 7.4, "lifetime_ps": 12, "percent_of_heat": 1.8}, {"branch": 3, "at": "q = (1/13, 1/13, 1/9)", "equivalent_wavevectors": 8, "frequency_cm-1": 79, "speed_km_per_s": 7.3, "lifetime_ps": 6.2, "percent_of_heat": 1.6}, {"branch": 1, "at": "q = (1/13, 0, 0)", "equivalent_wavevectors": 4, "frequency_cm-1": 28, "speed_km_per_s": 4.5, "lifetime_ps": 24, "percent_of_heat": 1.6}, {"branch": 2, "at": "q = (1/13, 0, 0)", "equivalent_wavevectors": 4, "frequency_cm-1": 30, "speed_km_per_s": 4.7, "lifetime_ps": 22, "percent_of_heat": 1.6}], "heat_capacity_weighted_anharmonic_linewidth_percent_of_frequency": 1.7, "cubic_forces_at_classical_thermal_displacements_percent_of_harmonic": 19, "four_phonon_percent_of_heat_carrying_phonons_scattering": 10, "tunnelling_percent_of_conductivity": 4}, "structure": {"cell": {"a": 4.103, "c": 6.632}, "sites": [["Sc", "1a", 0, 0, 0], ["Co", "1b", 0, 0, 0.5], ["Al", "1c", 0.5, 0.5, 0], ["Al", "4i", 0, 0.5, 0.3056]], "relaxed_in": "r²SCAN", "starting_structure": "a calculated one from the Alexandria database"}, "ground_state": {"method": "r²SCAN", "program": "dft", "energy_above_hull_meV_per_atom": 0, "magnetic_order": "none"}, "notes_on_the_results": {"notes": ["The conductivity would be 12% higher without four-phonon scattering, and 1% higher in the relaxation-time approximation.", "Our own correction for the longest sound waves, which phono3py's mesh samples poorly, gives 9% of the conductivity.", "A separate calculation of its harmonic spectrum, by frozen waves, found no imaginary mode at its own wavevectors."]}, "run_times": {"this_property": ["Drawing of randomly displaced supercells: 1 s on 4 vCPUs (AMD EPYC).", "r²SCAN single point, 102 runs: from 7 s (21 atoms, 60 k-points) to 65 s (35 atoms, 36 k-points) on 16 vCPUs, summing to 39 min.", "phono3py and FourPhonon, phonon Boltzmann transport with three-phonon scattering and randomly sampled four-phonon processes, after a fit of force constants to given forces (7 atoms, 1,521 three-phonon q-points): 3.2 min on 16 vCPUs (Intel Xeon).", "Together these used 11 vCPU-hours."]}}